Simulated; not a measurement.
{"formula": "Sc4TiRh5", "space_group": "P4/mmm", "property": "orbital make-up of the electronic states", "method": {"name": "r²SCAN, with Löwdin's projections of the states", "program": "our DFT code", "known_error": "In our tests on 61 crystals, our DFT code and VASP agreed within 0.05 eV on a centre and 1 point on a share nine times in ten, but another choice of orbitals often changes a share by 10 to 60% of itself, and typically moves a centre by 0.1 eV, or by 0.3 for an early metal's d and 0.7 for a metal's p."}, "notes": ["Our DFT code projects the states on free atoms' orbitals, made orthogonal by Löwdin's method, and our own script averages over energy, so counts and shares are approximate.", "A shell's centre is the mean energy of the middle 80% of its filled states, over all its element's atoms, and its marks are the means around their 10% and 90% points. Its count includes its share of the bonds, so a formally empty shell has one too.", "Energies are from the Fermi level, and states are counted down to −12 eV, or −17 for Sc 3d and Ti 3d. A shell may have gaps between its marks, so its centre is a mean and needn't be a level. Weight in a distant band can pull a mark far out, and the centre too.", "Densities of states are of both spins, and are converged to about 5%, except beside narrow peaks and in dips. Those at the Fermi level are averaged over about 0.1 eV, so beside a steep edge they take in its tail.", "The rest of the states lies in shells that aren't named, such as most elements' outer s, or in no orbital, as between the atoms. Most metals' empty p shells aren't projected on, so their neighbours' counts and shares take in part of that weight.", "The d shell of Sc is wide enough to take in part of the neighbours' states, so its weight in the filled states and at the Fermi level can be too high."], "values": {"filled_shells": {"Sc 3d": {"electrons_per_atom": 1.8, "centre_eV": -2.84, "lower_mark_eV": -4.4, "upper_mark_eV": -0.8}, "Ti 3d": {"electrons_per_atom": 2.7, "centre_eV": -2.92, "lower_mark_eV": -4.7, "upper_mark_eV": -0.5}, "Rh 4d": {"electrons_per_atom": 8.4, "centre_eV": -3.16, "lower_mark_eV": -4.4, "upper_mark_eV": -1.9}}, "states_at_the_fermi_level_per_eV_per_atom": 0.55, "mean_states_per_eV_per_atom_in_ranges_from_the_fermi_level": {"−1.5 to 0 eV": 0.37, "−0.3 to 0 eV": 0.38, "0 to 0.3 eV": 0.76, "0 to 1.5 eV": 1.1}, "shares_at_the_fermi_level_percent": {"Rh 4d": 37, "Ti 3d": 26, "Sc 3d": 23, "the rest": 15}, "states_at_the_fermi_level_per_eV_per_atom_of_its_element": {"Sc 3d": 0.31, "Ti 3d": 1.42, "Rh 4d": 0.4}}, "structure": {"cell": {"a": 3.182, "c": 16.001}, "sites": [["Sc", "2g", 0, 0, 0.1973], ["Sc", "2g", 0, 0, 0.399], ["Ti", "1a", 0, 0, 0], ["Rh", "1d", 0.5, 0.5, 0.5], ["Rh", "2h", 0.5, 0.5, 0.0914], ["Rh", "2h", 0.5, 0.5, 0.2967]], "relaxed_in": "r²SCAN", "starting_structure": "a calculated one from the Alexandria database"}, "ground_state": {"method": "r²SCAN", "program": "our DFT code", "energy_above_hull_meV_per_atom": 13, "magnetic_order": "none"}, "notes_on_the_results": {"notes": ["Within 1.5 eV of the Fermi level the density of states, per eV and atom and averaged over about 0.1 eV, is highest (1.65) at the upper end of that range. Within 1.5 eV of the Fermi level it is lowest (0.23) at −0.45 eV."]}, "run_times": {"this_property": ["Our DFT code, r²SCAN single point with density of states (10 atoms, 363 k-points, 1,764-point k-mesh for the density of states): 22 s on 16 vCPUs (AMD EPYC)."]}}